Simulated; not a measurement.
{"material": "Im-3m Mo(110) on Pm-3m VIr₃(110)", "family": "joints between two conductors", "design": {"substrate": "VIr3", "film": "Mo", "fit": 1}, "method": "One abrupt interface between two stoichiometric slabs in vacuum, at 0 K, with the film strained to the substrate. Indices are on the axes of each space group's standard setting. Each crystal was relaxed beforehand in r²SCAN+rVV10 in VASP. The learned potential PET-MAD ranked its faces and endings, and with D3 chose the arrangement, and but for magnetic metals and some other magnets set the film's thinning and inner displacements and each slab's far face, which DFT holds as they are. r²SCAN+rVV10 in our DFT code (PAW, 480 eV, dipole correction) relaxed up to 6 Å on each side of the interface, and the same atoms of each slab alone, for up to three pairs of endings. The values are those of the pair with the highest work of separation less the cost of its two cuts, which is the potential's less what the bare slabs gain in DFT.", "check_against_measurements": {"summary": "The works were compared with published values for 30 pairs. The 6 pairs of solid elements, whose values rest on estimated surface energies, were 0.27 J/m² off (root mean square), but the 24 of a metal on a carbide, nitride or boride, mostly measured as liquid drops and then raised by 28% (the median by which the solid metals' calculated surface energies exceed their liquids' measured surface tensions), were 1.3 J/m² too high on average, and their differences hardly beat predicting none (1.15 against 1.26 J/m²). The work functions of 41 faces, nearly all of elements, were 0.31 eV off, and 0.11 eV too low on average. Works between other compounds, and the distance, are unchecked. About a fifth of the library was added after this comparison: most of its magnets, ordered alloys and semimetals, every crystal of over 24 atoms, and those with Pr, Nd or a noble gas.", "properties": {"work of separation": {"bar": "missed, with an error in a change of 1.18 J/m², against a bar of 0.45 and 1.44 for predicting no change", "least_change_taken_as_resolved": "1.45 J/m²"}, "contact potential": {"bar": "missed, with an error in a change of 0.41 eV, against a bar of 0.30 and 0.82 for predicting no change", "least_change_taken_as_resolved": "0.45 eV"}}}, "warnings": ["Nothing tests how far the two crystals would react in time, or whether this interface could be grown. Other faces, endings or oxygen contents can give very different values."], "substrate": {"formula": "VIr3", "space_group": "Pm-3m", "lattice_lengths_A": [3.8, 3.8, 3.8], "face": "(110)", "cells_in_the_ending": 1, "outer_planes_before_relaxing": "Ir₂, VIr at 1.3 Å, Ir₂ at 2.7 Å", "on_the_relaxed_bare_face": "each element's outermost atom lies at a depth of 0.0 Å for Ir and 1.1 Å for V", "bare_work_function_eV": 4.71}, "film": {"formula": "Mo", "space_group": "Im-3m", "lattice_lengths_A": [3.149, 3.149, 3.149], "face": "(110)", "cells_in_the_ending": 1, "outer_planes_before_relaxing": "Mo, Mo at 2.2 Å", "note": "The lattice lengths are the unstrained crystal's, and the bare levels the strained film's.", "bare_work_function_eV": 4.75}, "fit": "6 cells of Mo(110) on 2 of VIr₃(110), with [1-1-1] along [1-10], in 40.8 Å² and 76 atoms; the film is strained by −1.5% and −1.5% in the plane and +1.0% along its normal", "values": {"work_of_separation_J_per_m2": 5.64, "shortest_distance_across_A": 2.51, "contact_potential_eV": 0.04}, "standard_errors": {}, "definitions": {"work_of_separation_J_per_m2": "The energy to part the interface into two relaxed slabs, with the film still strained.", "shortest_distance_across_A": "The shortest distance between an atom of the substrate and one of the film.", "contact_potential_eV": "The film's work function less the substrate's, on the bare faces that join."}, "search": ["the learned potential PET-MAD, with D3's dispersion, relaxed 32 placings of 2 pairs of endings, and has a work of separation of 5.89 J/m² for this one", "VIr₃ ends, before relaxing and in one cell of its face, in Ir₂, VIr at 1.3 Å, Ir₂ at 2.7 Å"], "other_endings": ["in the same DFT with VIr₃ ending in VIr, Ir₂ at 1.3 Å, VIr at 2.7 Å, which ranks 0.68 J/m² behind: contact potential +0.43 eV and work of separation 4.95 J/m², with a bare work function of 4.32 eV for VIr₃ and Mo–Ir nearest across (its joined cell's furthest atom, of Mo, moved 0.23 Å)"], "bonding": "shortest distance across 2.51 Å (Mo–Ir, the film's atom first); contacts within 1.17 times their covalent radii and 0.7 Å of both atoms' shortest: Mo–Ir 29.4 per nm² at 2.51–2.79 Å", "structure": {"cell_A": [[0.0, 5.374, 0.0], [-7.599, 0.0, 0.0], [0.0, 0.0, 38.4]], "symbols": "V Ir Ir Ir V Ir Ir Ir V Ir Ir Ir V Ir Ir Ir V Ir Ir Ir V Ir Ir Ir V Ir Ir Ir V Ir Ir Ir V Ir Ir Ir V Ir Ir Ir Mo Mo Mo Mo Mo Mo Mo Mo Mo Mo Mo Mo Mo Mo Mo Mo Mo Mo Mo Mo Mo Mo Mo Mo Mo Mo Mo Mo Mo Mo Mo Mo Mo Mo Mo Mo", "substrate_atoms": 40, "positions_from_the_learned_potential_A": [[-3.8, 2.69, 6.72], [-3.8, 5.37, 6.63], [-1.9, 4.02, 7.77], [-1.9, 1.35, 7.77], [-3.8, 0.0, 9.19], [-3.8, 2.69, 9.19], [-1.9, 1.34, 10.52], [-1.9, 4.03, 10.52], [-3.8, 2.69, 11.87], [-3.8, 0.0, 11.87], [-1.9, 4.03, 13.22], [-1.9, 1.34, 13.22], [-3.8, 5.37, 14.6], [-3.8, 2.69, 14.56], [-1.91, 1.32, 15.87], [-1.91, 4.02, 15.89], [-3.79, 2.69, 17.33], [-3.8, 0.0, 17.24], [-1.88, 4.17, 18.56], [-1.88, 1.51, 18.54], [-7.6, 2.69, 6.72], [-0.0, 5.37, 6.63], [-5.7, 4.02, 7.77], [-5.7, 1.35, 7.77], [-7.6, 0.0, 9.19], [-0.0, 2.69, 9.19], [-5.7, 1.34, 10.52], [-5.7, 4.03, 10.52], [0.0, 2.69, 11.87], [0.0, 0.0, 11.87], [-5.7, 4.03, 13.22], [-5.7, 1.34, 13.22], [-7.59, 0.0, 14.61], [-7.6, 2.69, 14.57], [-5.69, 1.36, 15.89], [-5.69, 4.05, 15.88], [-0.0, 2.68, 17.25], [-0.0, 0.0, 17.22], [-5.72, 3.86, 18.53], [-5.72, 1.21, 18.56], [-2.59, 2.24, 31.77], [-1.33, 3.13, 29.6], [-2.59, 2.24, 27.36], [-1.34, 3.14, 25.12], [-2.61, 2.23, 22.86], [-1.31, 3.04, 20.74], [-5.13, 3.13, 31.77], [-3.86, 4.03, 29.6], [-5.13, 3.13, 27.36], [-3.86, 4.03, 25.11], [-5.11, 3.15, 22.83], [-3.85, 4.01, 20.49], [-0.06, 4.03, 31.77], [-6.39, 4.93, 29.6], [-0.06, 4.03, 27.36], [-6.38, 4.92, 25.12], [-0.05, 4.03, 22.95], [-6.42, 5.03, 20.71], [-2.59, 4.92, 31.77], [-1.33, 0.45, 29.6], [-2.59, 4.92, 27.36], [-1.34, 0.45, 25.12], [-2.61, 4.92, 22.85], [-1.31, 0.36, 20.74], [-5.13, 0.45, 31.77], [-3.86, 1.34, 29.6], [-5.13, 0.45, 27.36], [-3.86, 1.34, 25.11], [-5.11, 0.46, 22.83], [-3.85, 1.37, 20.5], [-0.06, 1.34, 31.77], [-6.39, 2.24, 29.6], [-0.06, 1.34, 27.36], [-6.38, 2.23, 25.12], [-0.06, 1.34, 22.95], [-6.42, 2.34, 20.71]], "relaxed_positions_A": [[-3.8, 2.69, 6.72], [-3.8, 5.37, 6.63], [-1.9, 4.02, 7.77], [-1.9, 1.35, 7.77], [-3.8, 0.0, 9.19], [-3.8, 2.69, 9.19], [-1.9, 1.34, 10.52], [-1.9, 4.03, 10.52], [-3.8, 2.69, 11.87], [-3.8, 0.0, 11.87], [-1.9, 4.03, 13.22], [-1.9, 1.34, 13.22], [-3.8, 5.37, 14.63], [-3.8, 2.69, 14.54], [-1.88, 1.31, 15.87], [-1.89, 4.01, 15.89], [-3.79, 2.69, 17.36], [-3.8, 0.0, 17.18], [-1.94, 4.18, 18.57], [-1.94, 1.49, 18.53], [-7.6, 2.69, 6.72], [-0.0, 5.37, 6.63], [-5.7, 4.02, 7.77], [-5.7, 1.35, 7.77], [-7.6, 0.0, 9.19], [-0.0, 2.69, 9.19], [-5.7, 1.34, 10.52], [-5.7, 4.03, 10.52], [0.0, 2.69, 11.87], [0.0, 0.0, 11.87], [-5.7, 4.03, 13.22], [-5.7, 1.34, 13.22], [-7.6, 0.0, 14.64], [-7.6, 2.69, 14.52], [-5.72, 1.36, 15.9], [-5.72, 4.06, 15.87], [0.0, 2.68, 17.45], [-0.0, -0.0, 17.23], [-5.66, 3.89, 18.53], [-5.67, 1.2, 18.57], [-2.59, 2.24, 31.81], [-1.32, 3.14, 29.64], [-2.59, 2.24, 27.4], [-1.33, 3.14, 25.15], [-2.59, 2.22, 22.89], [-1.29, 3.02, 20.71], [-5.12, 3.14, 31.81], [-3.85, 4.04, 29.64], [-5.12, 3.14, 27.4], [-3.86, 4.04, 25.14], [-5.12, 3.16, 22.88], [-3.85, 4.01, 20.57], [-0.05, 4.03, 31.81], [-6.39, 4.93, 29.64], [-0.06, 4.03, 27.4], [-6.38, 4.92, 25.16], [-0.05, 4.03, 22.96], [-6.41, 5.04, 20.71], [-2.59, 4.93, 31.81], [-1.32, 0.45, 29.64], [-2.59, 4.93, 27.4], [-1.33, 0.46, 25.16], [-2.59, 4.91, 22.88], [-1.31, 0.34, 20.74], [-5.12, 0.45, 31.81], [-3.85, 1.35, 29.64], [-5.12, 0.45, 27.4], [-3.85, 1.35, 25.14], [-5.13, 0.47, 22.87], [-3.85, 1.38, 20.57], [-0.05, 1.35, 31.81], [-6.39, 2.24, 29.64], [-0.06, 1.35, 27.4], [-6.38, 2.24, 25.15], [-0.06, 1.35, 22.96], [-6.43, 2.36, 20.68]], "largest_force_eV_per_A": 0.064}, "run_times": ["structure search with the learned potential PET-MAD and D3 (76 atoms): 100 s on 16 vCPUs (AMD EPYC).", "r²SCAN+rVV10 relaxation of a slab in our DFT code, 5 runs (36 to 76 atoms): 26 to 344 s each on 16 vCPUs (AMD EPYC, Intel Xeon).", "r²SCAN+rVV10 single point of a slab in our DFT code, 5 runs (36 to 76 atoms): 22 to 314 s each on 16 vCPUs (AMD EPYC, Intel Xeon)."]}